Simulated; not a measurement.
{"formula": "ThCN", "space_group": "C2/m", "property": "Bader charges", "method": {"name": "r²SCAN, with Bader's analysis of the density", "program": "our DFT code", "known_error": "In our tests on over 100 crystals, our DFT code's and VASP's mean charges of an element differed by 0.01 e in the median, and by about 0.3 e at most, in perchlorates, where our DFT code's match a calculation with all the electrons."}, "notes": ["A Bader charge is not an oxidation state: in a salt it's usually smaller, and in an alloy it also counts how the atoms share the space.", "Our own script averages the atoms' charges, and gives any maximum of the density on a bond between two like atoms of a non-metal or metalloid to those atoms.", "The values leave out spin–orbit coupling.", "The remaining notes are on the crystal's structure and ground state.", "The gap in r²SCAN is typically 20 to 30% too narrow, by our tests."], "values": {"mean_charges_e": {"Th": 2.48, "C": -0.74, "N": -1.73}, "mean_basin_volumes_Å3": {"Th": 19.6, "C": 16.0, "N": 15.2}}, "structure": {"cell": {"a": 7.004, "b": 3.966, "c": 7.352, "beta": 94.67}, "sites": [["Th", "4i", 0.1811, 0, 0.1997], ["C", "4i", 0.4647, 0, 0.5756], ["N", "4i", 0.1543, 0, 0.8774]], "relaxed_in": "r²SCAN", "starting_structure": "a calculated one from the Materials Project"}, "ground_state": {"method": "r²SCAN", "program": "our DFT code", "energy_above_hull_meV_per_atom": 30, "magnetic_order": "none"}, "run_times": {"this_property": ["Our DFT code, r²SCAN single point with Bader charges (6 atoms, 384 k-points): 9 s on 4 vCPUs (AMD EPYC)."]}}